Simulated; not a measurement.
{"fragment": "CH2C", "formula": "C2H2", "face": "IrSi(011)", "about": "Part of a network of reactions for the thermal atomic layer deposition of IrSi on itself. The slab was cut from the crystal at rev-vdW-DF2's lattice (a = 5.556, b = 3.295, c = 6.265 Å), and is 7.4 Å thick, with its lowest 50% of atoms held and Si outermost. In rev-vdW-DF2 it had the lowest surface energy, by only 1 to 3%, of 38 endings of 9 low-index faces that aren't polar, each in its smallest cell, at chemical potentials midway between those of the film's equilibria with its two neighbouring solids. In rev-vdW-DF2's tests of this slab with Cl, CO and an adatom, a finer k-mesh than the energies' moved an energy of adsorption by up to 0.03 eV (1.6%), and more held layers by 0.07 eV (4.1%), where the percentages are of those energies' mean size.", "method": "Plane-wave PAW DFT. rev-vdW-DF2 made the structures and vibrations, from starts that learned potentials proposed, and r²SCAN+rVV10, optB88-vdW and RPBE are single points on those structures. optB88-vdW is close kin to rev-vdW-DF2, so their agreement shows little, and RPBE has no dispersion, so it binds large fragments too weakly. A star marks what is adsorbed. Each fragment is alone in its cell on a clean face, where a film that grows is crowded and rough. Energies are electronic, with no zero-point energy unless they say so. The slab is Ir48Si48, with its lowest 48 atoms held, in a cell of 1.57 nm² by 25 Å, with a dipole correction. Its k-mesh is 2×2 shifted for structures and 2×2 shifted for energies, which are extrapolated from a Gaussian smearing of 0.2 eV. Each energy had a search for lower electronic states. rev-vdW-DF2's also tested for a magnet, and the other methods have spin only where it found one. Free molecules and solids were relaxed in rev-vdW-DF2 too, in cells and meshes of their own, and each method has one cutoff for them and the slab. Atoms count as bonded within 1.22 times the sum of their covalent radii plus 0.1 Å, and hollows of different stacking aren't told apart. Wavenumbers are with the slab held still, so by the reduced mass the stretch of a bond to one of its atoms is too low, by up to about half where that atom is much the lighter.", "search": "The learned potential PET-MAD relaxed 40 starts, which were made by docking it at random sites. It then tried 16 changes to the lowest. Another learned potential relaxed 96 more starts. DFT relaxed 5 of the proposed structures.", "known_errors": ["Against 9 binding energies of H, O and small molecules on Ru, Rh and Ir, derived from measurements, the mean absolute error was 0.33 eV (29% of the mean size) in rev-vdW-DF2, 0.49 (43%) in r²SCAN+rVV10, 0.33 (29%) in optB88-vdW and 0.29 (25%) in RPBE. In rev-vdW-DF2, all of them were too strong. RPBE's error is mostly that of NH₃ and two alkanes, which it binds too weakly or not at all. In rev-vdW-DF2, 7 differences between them of over 0.2 eV (0.61 on average) were 25% off, and 100% had the right sign. So rev-vdW-DF2 missed our pass mark (0.2 eV and 25%, with differences under 50% off and 85% right in sign). Trends between faces are barely tested. No measured case had a halogen, a precursor or a large ligand, or was on Mo or a compound.", "A random 75 early fragments were searched again, about three times as hard and from another seed. In rev-vdW-DF2 that found a state over 0.1 eV lower (3% of a mean formation energy) in 6 of them, by at most 0.8 eV. The larger ones among them had had about 50 to 65 starts on PET-MAD, where later ones have 112."], "formation_energy_eV": {"reaction": "2 CH4(g) → CH2C* + 3 H2(g)", "rev-vdW-DF2": 2.48, "r²SCAN+rVV10": 2.74, "optB88-vdW": 2.5, "RPBE": 3.06, "range": "0.58 eV, 22% of their mean size (0.26 eV without RPBE)", "signs": "agree"}, "in_rev-vdW-DF2": {"bonded": "C to 2 Ir and 1 Si; C to 1 Si", "bonds_to_the_slab_Å": {"C1–Ir(s)": [1.97, 1.99], "C1–Si(s)": [2.42], "C2–Si(s)": [2.03]}, "own_bonds_Å": {"C1–C2": 1.44, "C2–H3": 1.1, "C2–H4": 1.1}, "bader_charge_e": -0.67, "bader_charges_e": {"C1": -0.31, "C2": -0.47, "H3": 0.07, "H4": 0.05}, "work_function_eV": {"clean": 4.95, "with_it": 4.74}, "d_band_centre_of_the_bonded_atoms_when_clean_eV": -2.11, "largest_move_of_a_slab_atom_Å": 0.39, "wavenumbers_cm-1": "199 322 438 465 541 674 908 1019 1176 1376 2948 3027", "poses_and_their_eV_above_it_on_the_structures_mesh": [["C to 2 Ir and 1 Si; C to 1 Si", 0.0], ["C to 2 Ir and 2 Si; C to 1 Si", 0.07], ["C to 2 Ir and 2 Si; C to 1 Si", 0.18], ["C to 2 Ir and 1 Si; C to 1 Ir", 0.21], ["C to 1 Ir and 1 Si", 0.34]], "structure_Å": "C1 0.00 0.00 0.77; C2 -1.03 -0.24 1.74; H3 -1.31 0.66 2.32; H4 -0.97 -1.14 2.37; Ir(s) -0.37 1.11 -0.83; Ir(s) 1.51 -0.78 -0.22; Si(s) -2.35 -0.13 0.20"}, "run_times": ["a search for a fragment's poses with the learned potential PET-MAD (100 atoms): 243 s on 16 vCPUs (Intel Xeon).", "relaxations with a learned potential, and not DFT (100 atoms): 13 s on one shared H100.", "rev-vdW-DF2 relaxation of a slab, 6 runs (96 to 100 atoms): 55 to 797 s each on 16 vCPUs (AMD EPYC, Intel Xeon).", "rev-vdW-DF2 single point on a slab, with a search for lower electronic states, 4 runs (96 to 100 atoms): 29 to 266 s each on 16 vCPUs (AMD EPYC).", "r²SCAN+rVV10 single point on a slab, with a search for lower electronic states, 2 runs (96 to 100 atoms): 116 to 299 s each on 16 vCPUs (AMD EPYC, Intel Xeon).", "optB88-vdW single point on a slab, with a search for lower electronic states, 2 runs (96 to 100 atoms): 31 to 46 s each on 16 vCPUs (AMD EPYC).", "RPBE single point on a slab, with a search for lower electronic states, 2 runs (96 to 100 atoms): 21 to 46 s each on 16 vCPUs (AMD EPYC).", "rev-vdW-DF2 force constants of an adsorbate by finite differences in the DFT code (100 atoms): 450 s on 16 vCPUs (AMD EPYC)."]}